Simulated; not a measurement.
{"formula": "FrClO4", "space_group": "Pnma", "property": "relaxed structure and formation energy", "method": {"name": "r²SCAN", "program": "dft", "known_error": "On oxides and halides in our tests, it missed measured formation enthalpies by 0.07 eV per atom and volumes by 1% on average."}, "notes": ["A learned potential took the relaxation's first steps, and DFT finished it. No distortion of lower symmetry was looked for, except any that an order of spins or orbitals brings, so the crystal may be unstable against one.", "The values with spin–orbit coupling rest on a further run, with no atom moved. All the others leave it out.", "The hull is built from a list of measured and predicted phases of these elements, in the same method. Most of those were relaxed by a learned potential and then loosely by DFT, which in a few left the potential's cell as it was.", "A label such as O1 counts that element's sites, in the structure's order.", "The formation energy is relative to bcc Fr (a calculated form, as the solid has never been made), Cl₂ molecules and O₂ molecules.", "Nearly all the compounds of Fr from which the hull is built are copies of like elements' compounds, so a missing competing phase is likelier than usual.", "Francium has no stable isotope, so this crystal is radioactive.", "The gap in r²SCAN is typically 20 to 30% too narrow, by our tests."], "caution": "Some of these results are doubtful; see the notes after them.", "values": {"formation_energy_eV_per_atom": -0.723, "energy_above_hull_meV_per_atom": 20, "band_gap_eV": 6.18, "gap_is_direct": false, "least_direct_gap_eV": 6.22, "density_g_per_cm3": 4.35, "volume_Å3_per_atom": 20.52, "magnetic_order": "none", "formation_energy_with_spin_orbit_eV_per_atom": -0.722, "band_gap_with_spin_orbit_eV": 6.17, "least_direct_gap_with_spin_orbit_eV": 6.2, "dimensions_of_bonding": 3, "is_polar": false, "nearest_neighbours_Å": {"Cl–O": 1.44, "Fr–O": 3.23}, "neighbours": {"Fr": "12 O at 3.23 to 3.67 Å", "Cl": "4 O (1 at 1.44 and 3 at 1.45 Å)", "O1": "1 Cl at 1.44 Å and 3 Fr (1 at 3.34 and 2 at 3.67 Å)", "O2": "1 Cl at 1.45 Å and 3 Fr (1 at 3.29 and 2 at 3.46 Å)", "O3": "1 Cl at 1.45 Å and 3 Fr (1 at 3.23, 1 at 3.29 and 1 at 3.33 Å)"}, "shortest_distances_of_other_pairs_Å": {"Fr–Cl": 3.96}, "lowest_mixture_of_other_formulas": [{"formula": "O2", "space_group": "C2/m", "share_of_atoms": 0.667, "formation_energy_eV_per_atom": -0.028, "structure_is_from": "the Materials Project"}, {"formula": "FrCl", "space_group": "Pm-3m", "share_of_atoms": 0.333, "formation_energy_eV_per_atom": -2.17, "structure_is_by_analogy": true}], "energy_above_that_mixture_meV_per_atom": 20}, "structure": {"cell": {"a": 10.172, "b": 6.022, "c": 8.039}, "sites": [["Fr", "4c", 0.1989, 0.25, 0.1533], ["Cl", "4c", 0.0351, 0.25, 0.7064], ["O", "4c", 0.1098, 0.25, 0.5536], ["O", "4c", 0.3954, 0.25, 0.8288], ["O", "8d", 0.0676, 0.0537, 0.8033]], "relaxed_in": "r²SCAN", "before_relaxation": {"source": "a guess, made by putting other elements into another crystal's structure, with its cell estimated from like compounds, by learned potentials and a fit to DFT's volumes", "space_group": "Pnma", "cell": {"a": 9.986, "b": 6.058, "c": 7.968}, "sites": [["Fr", "4c", 0.1856, 0.25, 0.1594], ["Cl", "4c", 0.0589, 0.25, 0.6912], ["O", "4c", 0.1624, 0.25, 0.5606], ["O", "4c", 0.4255, 0.25, 0.8842], ["O", "8d", 0.075, 0.0525, 0.797]]}}, "notes_on_the_results": {"notes": ["The crystal's relaxation moved far from the starting structure.", "Another structure of this formula, one built by analogy with a form of CsClO₄, in space group P4_2/nmc, lies 2 meV per atom above the crystal, which counts as a tie, and its volume is about 5% larger.", "No moments survive from a start with parallel spins.", "The band gap is indirect, from a point near k = (0, 0.34, 0) to Γ. The least direct gap lies at Γ. Here k is in the reciprocal axes of the conventional cell."]}, "run_times": {"relaxation_and_ground_state": ["The learned potential PET-MAD, first guess at the structure, which DFT may not use (24 atoms): 12 s on 4 vCPUs (Intel Xeon).", "r²SCAN single point, 3 runs (24 atoms): from 29 s (12 k-points) to 2.0 min (24 k-points, spin-polarised) on 4 vCPUs (Intel Xeon), summing to 3.7 min.", "r²SCAN relaxation (24 atoms, 24 k-points, 24 steps): 2.4 min on 16 vCPUs (Intel Xeon).", "r²SCAN single point with band energies (24 atoms, 24 k-points, bands at 58 k-points): 23 s on 16 vCPUs (Intel Xeon).", "r²SCAN single point with band energies (24 atoms, 24 k-points, bands at 11 k-points): 57 s on 4 vCPUs (Intel Xeon).", "r²SCAN+SOC single point with band energies (24 atoms, 12 k-points, bands at 14 k-points): 3.1 min on 16 vCPUs (Intel Xeon).", "Together these used 1.9 vCPU-hours."]}}